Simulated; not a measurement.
{"step": "CH3OH* → CH2OH* + H*", "covered_by": "acac*, 3 in the cell, or 1.8 a nm²", "abbreviations": {"acac": "acetylacetonate, C5H7O2"}, "face": "Mo(321)", "about": "Part of a network of reactions for the thermal atomic layer deposition of Mo on itself. The slab was cut from the crystal at rev-vdW-DF2's lattice (a = 3.149 Å), and is 8.2 Å thick, with its lowest 45% of atoms held. It has narrow (110) terraces, between close-packed steps. In rev-vdW-DF2's tests of this slab with Cl, CO and an adatom, a finer k-mesh than the energies' moved an energy of adsorption by up to 0.02 eV (0.9%), a wider cell (where the site was the same) by 0.010 eV (0.5%), and more held layers by 0.007 eV (0.4%), where the percentages are of those energies' mean size.", "method": "Plane-wave PAW DFT in our DFT code. rev-vdW-DF2 made the structures and vibrations, from starts that learned potentials proposed, and r²SCAN+rVV10, optB88-vdW and RPBE are single points on those structures. optB88-vdW is close kin to rev-vdW-DF2, so their agreement shows little. RPBE has no dispersion, so it binds large fragments too weakly, to the slab and to each other. A star marks what is adsorbed. Energies are electronic, with no zero-point energy unless they say so. PET-MAD ran with D3 dispersion. The slab is Mo99, with its lowest 45 atoms held, in a cell of 1.67 nm² by 27.5 Å, with a dipole correction. Its k-mesh is 2×2 shifted for structures and 2×2 shifted for energies, which are extrapolated from a Gaussian smearing of 0.2 eV. Each energy had a search for lower electronic states. rev-vdW-DF2's also tested for a magnet, and the other methods have spin only where it found one. In a bond or a structure the slab's atoms are marked (s) and the layer's (l), and z is from the slab's highest atom under the layer alone. Atoms count as bonded within 1.22 times the sum of their covalent radii plus 0.1 Å, and hollows of different stacking aren't told apart. Wavenumbers are with the slab held still, so by the reduced mass the stretch of a bond to one of its atoms is too low, by up to about half where that atom is much the lighter. The layer is held still too, so the stretch of a heavy atom's bond to one of its light atoms can be several times too low. The layer's copies are spectators, and whatever the equation names is added to them. Every structure has that same count, which stay whole on the slab but are arranged anew, and its energy is taken against the layer alone, as its own search arranged it, which needn't be the lowest way. What is added can squeeze the spectators into the rest of a small cell, which can cost more than on a wide face at this coverage. Only a metal atom that is added, bare or in a complex, may bond to spectators, and not if one of its ligands is their like. Any other bond to one counts as another species, and so as another step. Whether such a layer would form, or last at a process's temperature, isn't tested here. Each reactant and product is at its lowest found, in a cell of its own with the whole layer.", "the_layer_alone_in_rev-vdW-DF2": {"copies_by_their_bonds": {"C to 1 Mo; C to 2 Mo (×2); O to 2 Mo (×2)": 2, "O to 2 Mo (×2)": 1}}, "search": "The learned potential PET-MAD began 18 scans and 40 guesses with the bonds half made, tried tops in 64 further arrangements of the spectators, and refined the lowest. DFT tried 3 of its lowest paths, and a lower one may exist. Moves between sites, of the spectators too, are taken to be faster than the step.", "known_errors": ["Against 15 barriers of small molecules on Ru, Rh, Ir and NiAl, derived from measurements (three are those of functionals that match molecular beams, one of them RPBE), the mean absolute error was 0.41 eV (46% of the mean size) in rev-vdW-DF2, 0.50 (55%) in r²SCAN+rVV10, 0.35 (39%) in optB88-vdW and 0.16 (18%) in RPBE. On average rev-vdW-DF2 put the 7 from the gas 0.56 eV (77%) too low, the 5 splittings on the surface 0.29 eV (31%) too low and the 3 recombinations 0.28 eV (22%) too high. In rev-vdW-DF2, 29 differences between them of over 0.2 eV (0.87 on average) were 58% off, and 86% had the right sign. So rev-vdW-DF2 missed our pass mark (0.2 eV and 25%, with differences under 50% off and 85% right in sign). RPBE met it. Trends between faces are barely tested. No measured case had a halogen, a precursor or a large ligand, or was on Mo or a silicide.", "That check is of clean faces. Among spectators only two values were checked, water's binding among O on Ru and CO's barrier to burning among O on Rh (with 0.44 of a layer, against the measured 0.5), and the mean absolute error was 0.18 eV (20% of the mean size) in rev-vdW-DF2, 0.33 (37%) in r²SCAN+rVV10, 0.18 (21%) in optB88-vdW and 0.27 (30%) in RPBE. These are too few for a pass.", "A lower arrangement may exist. A fragment that is no step's reactant has seldom had such a start.", "Of 161 random states and tops on covered faces, a search twice as long from another seed found one lower by over 0.1 eV for 29 (18%), by 1.12 eV at most, and only a higher one for 25. It found one for 1 of the 2 that had none.", "In 14 random cases with no spin in the narrower cells, VASP's r²SCAN+rVV10 gave the saddles' heights over their two ends within 0.008 eV of this program's on average (1.0% of their mean size), and 0.04 eV at worst."], "outcome": "The top is a saddle that was converged on DFT's forces, with a negative curvature along its mode. DFT relaxations from its two sides gave the structures before and after it. Those could stop at 0.05 eV/Å, so either may be a shelf and no true minimum.", "top_above_the_reactants_eV": {"covered": {"rev-vdW-DF2": 0.74, "r²SCAN+rVV10": 0.74, "optB88-vdW": 0.79, "RPBE": 0.92, "range": "0.18 eV, 23% of their mean size (0.05 eV without RPBE)"}, "clean": {"rev-vdW-DF2": 0.67, "r²SCAN+rVV10": 0.69, "optB88-vdW": 0.75, "RPBE": 0.83}}, "top_above_the_free_molecule_eV": {"covered": {"r²SCAN+rVV10": -0.5, "optB88-vdW": -0.33, "RPBE": 0.5, "signs": "differ, but only by RPBE's"}, "clean": {"rev-vdW-DF2": -0.37, "r²SCAN+rVV10": -0.5, "optB88-vdW": -0.3, "RPBE": 0.38}}, "top_above_the_products_eV": {"covered": {"rev-vdW-DF2": 1.4, "r²SCAN+rVV10": 1.58, "optB88-vdW": 1.22, "RPBE": 0.97, "range": "0.61 eV, 47% of their mean size (0.36 eV without RPBE)"}, "clean": {"rev-vdW-DF2": 1.27, "r²SCAN+rVV10": 1.43, "optB88-vdW": 1.32, "RPBE": 1.37}}, "reaction_energy_eV": {"covered": {"r²SCAN+rVV10": -0.84, "optB88-vdW": -0.43, "RPBE": -0.04, "signs": "agree"}, "clean": {"rev-vdW-DF2": -0.6, "r²SCAN+rVV10": -0.74, "optB88-vdW": -0.57, "RPBE": -0.54}}, "rise_of_the_top_from_the_clean_face_eV": {"r²SCAN+rVV10": 0.01, "optB88-vdW": -0.03, "RPBE": 0.12, "signs": "too near zero to tell"}, "rates": {"about": "By transition-state theory, at kT/h over the highest in free energy of the top and the two sides, with no tunnelling, diffusion or count of equivalent paths. Where two fragments meet, a constant is per site, and is to be multiplied by both coverages. The adsorbate's atoms vibrate harmonically on a rigid slab, with imaginary modes and those under 50 cm⁻¹ raised to that, which understates the entropy of what is loosely bound. They leave out the layer's own vibrations and the entropy of its arrangements.", "°C": [200, 300, 400], "forward": {"rev-vdW-DF2_zero_point_change_to_the_top_eV": -0.15, "rev-vdW-DF2_prefactor_over_the_top_at_300_°C_per_s": "1.7e+12", "log10_rate_constant_per_s": {"rev-vdW-DF2": [5.9, 7.1, 7.9], "r²SCAN+rVV10": [5.9, 7.0, 7.8], "optB88-vdW": [5.4, 6.6, 7.5], "RPBE": [3.9, 5.4, 6.5], "range": [2.0, 1.7, 1.4], "range_without_RPBE": [0.5, 0.5, 0.4]}}, "backward": {"rev-vdW-DF2_zero_point_change_to_the_top_eV": 0.0, "rev-vdW-DF2_prefactor_over_the_top_at_300_°C_per_s": "1.1e+13", "log10_rate_constant_per_s": {"rev-vdW-DF2": [-1.9, 0.7, 2.6], "r²SCAN+rVV10": [-3.8, -0.9, 1.2], "optB88-vdW": [0.0, 2.3, 4.0], "RPBE": [2.7, 4.6, 5.8], "range": [6.5, 5.5, 4.6], "range_without_RPBE": [3.8, 3.2, 2.8]}}, "from_the_gas": {"about": "Of an ideal gas that is trapped at every collision, and then either leaves or takes this step, on 15 sites a nm². It assumes a free way to where the path begins, which may be a ready hole in the layer, so the real chance may be orders of magnitude lower.", "collisions_per_site_and_s_at_10_Pa": [14000.0, 13000.0, 12000.0], "log10_chance_per_collision_if_the_way_in_is_free": {"rev-vdW-DF2": [-0.1, -0.3, -0.7], "r²SCAN+rVV10": [0.0, 0.0, -0.1], "optB88-vdW": [-0.1, -0.4, -0.8], "RPBE": [-8.4, -7.5, -6.9], "range": [8.4, 7.5, 6.8], "range_without_RPBE": [0.1, 0.4, 0.7]}}}, "in_rev-vdW-DF2": {"apart": {"CH3OH*": "O to 2 Mo", "CH2OH*": "C to 2 Mo; O to 1 Mo", "H*": "H to 2 Mo"}, "along_the_path": {"before": {"eV_against_the_top_on_the_structures_mesh": -0.53, "parting_C1–H3_Å": 1.11, "bonded": "O to 1 Mo"}, "top": {"eV_against_the_top_on_the_structures_mesh": 0.0, "parting_C1–H3_Å": 1.35, "bonded": "C to 1 Mo; H to 1 Mo; O to 1 Mo"}, "after": {"eV_against_the_top_on_the_structures_mesh": -1.12, "parting_C1–H3_Å": 2.57, "bonded": "C to 2 Mo; H to 2 Mo; O to 1 Mo"}}, "at_the_top": {"bonds_to_the_slab_Å": {"C1–Mo(s)": [2.34], "H3–Mo(s)": [1.83], "O5–Mo(s)": [2.28]}, "own_bonds_Å": {"C1–H2": 1.1, "C1–H3": 1.35, "C1–H4": 1.1, "C1–O5": 1.5, "O5–H6": 0.99}, "bader_charge_e": -0.31, "bader_charges_e": {"C1": 0.16, "H2": 0.05, "H3": -0.08, "H4": 0.05, "O5": -1.04, "H6": 0.55}, "work_function_eV": {"the_layer_alone": 3.55, "with_it": 3.42}, "wavenumbers_cm-1": "787i 76 123 172 268 278 586 662 768 876 1127 1210 1281 1366 1747 2954 3026 3312", "to_the_nearest_spectators_Å": ["H4–H(l) 2.67", "H6–H(l) 3.35", "H2–C(l) 5.29"], "structure_Å": "C1 0.00 0.00 2.09; H2 0.55 -0.84 2.55; H3 -1.04 -0.55 1.42; H4 -0.67 0.45 2.84; O5 1.05 1.04 1.80; H6 0.57 1.83 1.44; Mo(s) -0.07 -0.73 -0.13; Mo(s) 2.32 0.72 -0.07; H(l) -3.22 0.83 2.12; H(l) 2.18 4.62 2.35; C(l) 3.49 -5.17 3.34"}}, "notes": ["Some of the clean face's values are from a cell of another width."], "doubts": ["The barrier to getting through the layer from the gas has no estimate here, and may be what limits this step."], "run_times": ["a search for a fragment's layers with the learned potential PET-MAD (225 atoms): 10,186 s on 16 vCPUs (AMD EPYC).", "anneals by molecular dynamics, and relaxations with a learned potential, and not DFT (141 atoms): 88 s on one shared H100.", "relaxations with a learned potential, and not DFT (141 atoms): 3 s on one shared H100.", "rev-vdW-DF2 relaxation of a slab in our DFT code, 4 runs (141 atoms): 270 to 984 s each on 16 vCPUs (AMD EPYC).", "rev-vdW-DF2 single point on a slab in our DFT code, with a search for lower electronic states, 4 runs (141 to 147 atoms): 96 to 2,174 s each on 16 vCPUs (AMD EPYC, Intel Xeon).", "a search for a fragment's poses with the learned potential PET-MAD (105 atoms): 168 s on 16 vCPUs (Intel Xeon).", "a search for a step's saddles with the learned potential PET-MAD, 2 runs (105 to 147 atoms): 635 to 2,998 s each on 16 vCPUs (AMD EPYC, Intel Xeon).", "a search for a fragment's poses among spectators with the learned potential PET-MAD (147 atoms): 629 s on 16 vCPUs (AMD EPYC).", "rev-vdW-DF2 search for a saddle and its ends in our DFT code, with the learned potential PET-MAD choosing the steps (147 atoms): 2,558 s on 16 vCPUs (AMD EPYC).", "r²SCAN+rVV10 single point on a slab in our DFT code, with a search for lower electronic states, 2 runs (141 to 147 atoms): 292 to 347 s each on 16 vCPUs (AMD EPYC).", "optB88-vdW single point on a slab in our DFT code, with a search for lower electronic states, 2 runs (141 to 147 atoms): 130 to 267 s each on 16 vCPUs (AMD EPYC, Intel Xeon).", "RPBE single point on a slab in our DFT code, with a search for lower electronic states, 2 runs (141 to 147 atoms): 74 to 81 s each on 16 vCPUs (AMD EPYC).", "rev-vdW-DF2 force constants of an adsorbate by finite differences in our DFT code (147 atoms): 1,542 s on 16 vCPUs (AMD EPYC)."]}